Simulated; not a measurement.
{"formula": "Cs(NH3)NH2", "space_group": "Pnma", "property": "point defect", "of": {"defect": "N vacancy", "site": ["N", "4c", 0.4945, 0.25, 0.7398]}, "method": {"name": "r²SCAN supercell at one k-point, searched from several starting structures in PBEsol, corrected for its size, and set against HSE06's band edges", "program": "VASP 6.6.1, with our DFT code for the band edges and the permittivity, and pydefect 0.10.1 for the correction", "known_error": "Seven anion vacancies' levels were 0.6 eV from measured ones on average; formation energies were 0.5 eV off for Schottky and Frenkel pairs, nearly all in halides, and a like calculation of neutral oxygen vacancies was 0.8 eV off."}, "notes": ["The remaining notes are on the crystal's structure and ground state.", "The gap in r²SCAN is typically 20 to 30% too narrow, by our tests."], "caution": "Some of these results are doubtful; see the notes after them.", "values": {"host_band_gap_eV": 3.93, "stable_charges": [1, 0], "further_charges_may_be_stable": true, "transition_levels": [{"charges": "+1/0", "above_valence_band_eV": 3.81, "below_conduction_band_eV": 0.12, "kind": "shallow donor"}], "formation_energy_with_fermi_level_at_valence_band_top_eV": {"+1": -1.86, "0": 1.95}, "formation_energy_with_fermi_level_in_mid_gap_eV": 0.1, "growth_for_these_energies": {"chemical_potentials_from_elements_at_0_K_eV": {"N": -0.85}, "in_equilibrium_with": ["solid Cs₃(NH₃)₂(NH₂)₃ (structure by analogy)", "solid Cs₃(NH₃)₄H₃ (structure by analogy)"]}}, "structure": {"cell": {"a": 7.167, "b": 5.336, "c": 9.915}, "sites": [["Cs", "4c", 0.2205, 0.25, 0.071], ["N", "4c", 0.1426, 0.25, 0.376], ["N", "4c", 0.4945, 0.25, 0.7398], ["H", "4c", 0.1252, 0.25, 0.4784], ["H", "4c", 0.1362, 0.25, 0.756], ["H", "4c", 0.2849, 0.25, 0.3667], ["H", "8d", 0.0488, 0.5933, 0.2928]], "relaxed_in": "r²SCAN", "starting_structure": "a calculated one from the Materials Project"}, "ground_state": {"method": "r²SCAN", "program": "our DFT code", "energy_above_hull_meV_per_atom": 0, "magnetic_order": "none"}, "notes_on_the_results": {"notes": ["Charges from +3 to +1 were calculated, in a supercell of 128 atoms whose images lie 12.2 Å apart. There, at one mean-value k-point, away from Γ, VASP relaxed seven defect structures with PBEsol, and then, with r²SCAN, the best at each charge that the defect held. A relaxation stops, often at its first step in the second functional, once it is predicted to gain under 4 meV more in the first or 8 meV in the second, and that gain is counted. One that runs out of steps may have up to 50 meV left. The size correction (after Kumagai and Oba) uses a static permittivity of 5.5 to 9.7 by axis. Of two sites it is on the one that is lowest at a charge of +3, by 0.40 eV in PBEsol. Its other charges were started only there, and on another site its levels may differ.", "Aligned by the mean electrostatic potential, HSE06's valence-band top lies 0.62 eV below r²SCAN's, and its conduction-band bottom 0.17 eV above r²SCAN's, whose gap is 3.14 eV with the supercell's settings. Unless it is said below, a deep level stays put while those edges move, so its depth changes by that edge's shift.", "The level (+1/0) is shallow: no supercell had that charge, and a hydrogen-like model with a calculated band mass of 0.42 free-electron masses binds it by roughly 0.12 eV.", "At a charge of +1, one H atom nearby moves 1.5 Å, into the empty site, and then has 3 H at 1.71 to 1.95 Å, while 2 other H atoms move 0.9 Å away from the site.", "By these energies the crystal can't form from H₂ and N₂ at 1000 K and 1 bar (−0.71 eV for H and −1.03 eV for N), so the growth that needs the least of those gases is taken, whether or not it is the best.", "No run was made at a charge of 0, so a deeper state there isn't ruled out. No run was made at a negative charge, since the search stops where PBEsol shows no level of the defect's own for more electrons, so such a state isn't ruled out.", "A separate search, for the crystal's doping limits, found this defect lower, with a formation energy at the valence-band top of 4.45 eV at a charge of −1, though perhaps on another site. So a stable charge or a level may be missing or wrong here.", "With the Fermi level less than 1.86 eV above the valence-band top its energy is below zero, so it would form until it had pushed the Fermi level back.", "At a charge of +1 it has in effect become H on N's site beside a vacancy of H. No barrier to that change was calculated, so a plain vacancy may persist, with other levels. Only the nearest neighbours are listed, so longer bonds may be left out. HSE06 often makes so wide a gap too narrow, by a few tenths of an eV or, in the widest, by over 2 eV, so levels may lie further from one edge or both than is given, and one just inside the true gap may be missed. The edges' error also passes into the formation energies of charged states, and of those with a shallow or localised carrier.", "The remaining notes are on the crystal's structure and ground state.", "Learned potentials relaxed some other structures of this formula and put them higher, and DFT didn't calculate them, so one may still be lower."]}, "run_times": {"this_property": ["Our DFT code, r²SCAN single point (32 atoms, 36 k-points): 10 s on 4 vCPUs (Intel Xeon).", "Our DFT code, HSE06 single point with band energies (32 atoms, 18 k-points, bands at 2 k-points): 38 s on 16 vCPUs (AMD EPYC).", "Our DFT code, r²SCAN single point with band energies (32 atoms, 64 k-points, bands at 4 k-points): 4 s on 16 vCPUs (AMD EPYC).", "Our DFT code, r²SCAN DFPT Γ-point phonons, permittivity and Born charges with their ground state (32 atoms, 36 k-points, further k-points of its own for the field's response): 45 s on 16 vCPUs (AMD EPYC).", "pydefect, finite-size charge corrections, 8 runs: 3 to 4 s each on 4 vCPUs, summing to 27 s.", "Its runs, timed or not, include those on the perfect crystal, and any on an element, but not those behind its hull of competing phases."]}}